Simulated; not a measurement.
{"material": "an amorphous solid of 77.6% SiO₂, 22.4% Na₂O by moles", "nominal_atomic_percent": {"Na": 14.93, "O": 59.2, "Si": 25.87}, "how_its_cells_were_made": "The learned potential PET-MAD-S 1.6 cooled 6 melts of about 100 atoms (starting temperature 3800 to 4200 K) at 83 to 93 K/ps, with its pressure corrected to DFT's, to 45% of their starting temperature, and then to 300 K in a few ps. VASP, in r²SCAN+rVV10 without spin, then relaxed each glass's atoms and volume at 0 K. Springs kept the hot anions from pairing. So fast a quench leaves more disorder than a real glass has, and the composition may really crystallise or unmix.", "cell": "Number 4 of 6. One cell's values scatter about the glass's.", "atoms_in_the_cell": {"Na": 16, "O": 60, "Si": 26}, "structure": {"method": "A learned potential's quench, last relaxed in r²SCAN+rVV10 by our DFT code.", "cubic_cell_side_angstrom": 11.273, "positions_angstrom": {"Na": [[5.72, 6.99, 11.03], [2.27, 3.97, 3.29], [10.43, 6.46, 0.71], [9.38, 9.32, 6.75], [2.85, 9.0, 11.1], [10.08, 3.49, 9.78], [0.09, 8.61, 3.86], [6.15, 7.77, 7.55], [3.89, 1.78, 5.4], [5.42, 4.7, 8.84], [8.0, 4.95, 1.13], [8.4, 7.9, 2.59], [8.03, 1.65, 1.49], [2.29, 7.11, 5.19], [7.83, 5.22, 4.24], [4.32, 1.46, 1.11]], "O": [[8.36, 7.49, 8.91], [10.16, 5.71, 9.84], [6.78, 9.13, 10.15], [2.71, 3.34, 8.01], [9.93, 4.59, 4.98], [2.52, 3.08, 10.56], [4.67, 3.54, 2.16], [3.07, 4.16, 5.64], [2.17, 8.11, 8.91], [2.11, 5.66, 9.9], [5.58, 0.49, 8.01], [5.81, 0.26, 5.47], [0.81, 1.71, 8.97], [6.14, 0.24, 0.25], [5.64, 1.43, 3.15], [5.48, 4.59, 11.06], [3.54, 10.65, 2.25], [7.96, 7.21, 0.29], [7.2, 9.82, 7.02], [1.37, 0.39, 6.73], [9.84, 1.42, 5.2], [0.59, 4.29, 6.78], [7.76, 1.24, 6.9], [9.63, 5.8, 7.24], [10.0, 0.67, 2.66], [5.21, 6.13, 1.86], [5.37, 3.53, 4.7], [7.9, 0.41, 3.84], [5.04, 9.12, 0.82], [11.24, 3.89, 2.85], [2.96, 10.91, 4.82], [4.46, 10.15, 9.83], [4.45, 6.82, 9.15], [9.51, 5.89, 2.75], [9.85, 10.04, 4.67], [9.57, 3.15, 7.2], [9.35, 9.33, 10.61], [9.56, 3.19, 0.71], [0.62, 10.27, 8.8], [0.57, 4.41, 0.38], [3.48, 10.32, 7.34], [6.64, 7.1, 3.87], [0.53, 8.57, 10.75], [4.24, 5.93, 4.3], [2.51, 5.98, 7.4], [4.21, 8.19, 3.11], [10.13, 0.59, 7.69], [1.11, 11.01, 2.84], [11.13, 10.89, 0.49], [3.32, 1.04, 9.14], [7.26, 3.55, 2.78], [0.66, 6.15, 4.05], [5.97, 10.11, 3.17], [10.44, 8.61, 1.74], [5.39, 5.3, 6.7], [3.04, 5.02, 1.0], [1.49, 9.01, 5.97], [10.82, 7.88, 8.3], [2.84, 1.77, 3.31], [0.6, 1.93, 1.3]], "Si": [[0.67, 8.68, 9.12], [9.76, 6.63, 8.66], [2.32, 2.29, 9.17], [8.14, 8.25, 10.39], [11.0, 3.33, 1.34], [0.42, 0.4, 8.04], [4.21, 11.1, 8.54], [4.63, 4.8, 5.44], [4.71, 9.53, 2.37], [4.68, 4.79, 1.11], [9.31, 1.61, 6.7], [2.92, 6.65, 8.85], [6.34, 0.2, 3.95], [2.26, 10.35, 6.2], [5.84, 3.06, 3.2], [2.17, 4.46, 6.96], [9.48, 0.19, 4.15], [0.09, 0.49, 1.82], [2.06, 4.57, 11.08], [5.2, 6.86, 3.34], [6.66, 0.0, 6.88], [5.74, 10.13, 10.91], [2.59, 0.23, 3.34], [10.26, 4.49, 6.53], [10.62, 9.34, 0.38], [10.69, 5.27, 3.62]]}}, "density": {"method": "The volume that VASP's r²SCAN+rVV10 gave after the learned potential's quench.", "known_error": "It was 4% from the measured density (root mean square) in 45 oxide glasses and dense films.", "g_per_cm3": 2.39}, "thermal_conductivity": {"method": "Calculated by the harmonic theory of Allen and Feldman, in r²SCAN+rVV10 without spin, by our plane-wave PAW DFT code. That relaxed the cell's atoms again at its volume, to 0.003 eV/Å, and found its force constants by perturbation theory, at 500 eV and Γ. They were interpolated to 4×4×4 wavevectors, with the long-ranged forces of the Born charges. A mode's diffusivity sums its couplings to the others by the heat flux, and we gave that sum's delta function a Gaussian's standard deviation of 1.2 meV, which is four spacings of the lower half of the modes. The modes have Bose–Einstein statistics, and the structure is frozen at every temperature. Anharmonicity, the long free paths of sound waves, any electrons' heat and a film's interfaces are left out.", "known_error": "It usually reads low, and it failed its check on films. For about 55 bulk oxide glasses at room temperature, it gave a median 0.8 of the measured value, and 0.65 to 1.1 for eight in ten. About a quarter of those were measured as diffusivities, which we multiplied by our own heat capacities. For 19 oxide and nitride films the median was 0.8 too, but that range was 0.5 to 1.6, and it predicted the changes between one laboratory's films no better than assuming none. In–Zn and In–Ga–Zn oxides read 0.45 to 0.75, and no oxide of Hf or Zr could be checked. Other temperatures are nearly unchecked, and the cold values can be much lower still, as Si₃N₄'s was at 100 K.", "at_300_k_w_per_m_k": 0.847, "along_x_y_and_z_at_300_k_w_per_m_k": [0.802, 0.854, 0.885], "by_temperature_w_per_m_k": {"100 K": 0.45, "150 K": 0.606, "200 K": 0.713, "250 K": 0.789, "300 K": 0.847, "400 K": 0.926, "500 K": 0.977, "600 K": 1.01}}, "dielectric_response": {"method": "Perturbation theory in r²SCAN+rVV10 by our DFT code, on a shifted 2×2×2 mesh, with the ions' part from the harmonic modes at Γ. One soft mode can dominate that part in a cell.", "known_error": "These weren't themselves checked against measurements. In 356 oxide cells both constants were a median 2% above those of a method in VASP, whose static constant erred by about 25% against measured oxides. That one was 1.6 to 1.8 times too high for five of nine films with much La or Zr, and only 0.4 to 0.6 of the four highest measured constants, those of Nb₂O₅, SrTa₂O₆, LaLuO₃ and a bismuth borate.", "electronic_dielectric_constant": 2.23, "static_dielectric_constant": 6.1, "mean_born_charges_e": {"Na": 1.08, "O": -1.61, "Si": 3.05}}, "run_times": ["r²SCAN+rVV10 relaxation, perturbation theory with a field and Allen–Feldman sums in our DFT code (102 atoms): 483 s on 16 vCPUs (AMD EPYC)."]}